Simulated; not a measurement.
{"formula": "ZrTi2Zn", "space_group": "P4/mmm", "property": "relaxed structure and formation energy", "method": {"name": "r²SCAN", "program": "our DFT code", "known_error": "On alloys and other crystals with few anions or none in our tests, it missed measured formation enthalpies by 0.05 eV per atom and volumes by 1.5% on average. Its competing phases and elements may have used any of our builds. Put on one zero, their energies agreed within 0.13 meV per atom in nine of ten, but about one magnetic run in fifty ended in another state."}, "notes": ["A learned potential took the relaxation's first steps, and DFT finished it. No distortion of lower symmetry was looked for, except any that an order of spins or orbitals brings, so the crystal may be unstable against one.", "The hull is built from a list of measured and predicted phases of these elements, in the same method. Most of those were relaxed by a learned potential and then loosely by DFT, which in a few left the potential's cell as it was.", "In our tests the cohesive energies of 22 transition metals missed by 0.4 eV per atom on average, and a compound carries its elements' errors in proportion.", "The states at the Fermi level are averaged over about 0.1 eV.", "The formation energy is relative to ω-Zr (lower in r²SCAN than its usual form), ω-Ti (lower in r²SCAN than its usual form) and hcp Zn.", "Our list of phases has no other structure of this formula, so none was compared.", "r²SCAN can give a metal moments that are too large, or that the real one lacks, and can choose the wrong order."], "values": {"formation_energy_eV_per_atom": -0.102, "energy_above_hull_meV_per_atom": 59, "cohesive_energy_eV_per_atom": 4.23, "band_gap_eV": 0.0, "states_at_fermi_level_per_eV_per_atom": 0.73, "unenhanced_sommerfeld_coefficient_mJ_per_K2_per_mol_of_atoms": 1.73, "density_g_per_cm3": 5.9, "volume_Å3_per_atom": 17.75, "magnetic_order": "antiferromagnetic", "kind_of_order_is_decided_in_this_method": true, "net_moment_μB_per_formula_unit": 0.0, "dimensions_of_bonding": 3, "is_polar": false, "nearest_neighbours_Å": {"Ti–Ti": 2.92, "Zr–Zn": 2.92}, "neighbours": {"Zr": "4 Zn at 2.92 Å and 8 Ti at 2.93 Å [cuboctahedron]", "Ti": "4 Ti at 2.92 Å, 4 Zr at 2.93 Å and 4 Zn at 2.93 Å [cuboctahedron]", "Zn": "4 Zr at 2.92 Å and 8 Ti at 2.93 Å [cuboctahedron]"}, "lowest_mixture_of_other_formulas": [{"formula": "ZrZn", "space_group": "Pm-3m", "share_of_atoms": 0.5, "formation_energy_eV_per_atom": -0.322, "structure_is_from": "the Materials Project"}, {"formula": "Ti", "share_of_atoms": 0.5}], "energy_above_that_mixture_meV_per_atom": 59}, "structure": {"cell": {"a": 4.123, "c": 4.176}, "sites": [["Zr", "1a", 0, 0, 0], ["Ti", "2e", 0, 0.5, 0.5], ["Zn", "1c", 0.5, 0.5, 0]], "relaxed_in": "r²SCAN", "before_relaxation": {"source": "a calculated one from the Alexandria database", "space_group": "P4/mmm", "cell": {"a": 4.132, "c": 4.151}, "sites": [["Zr", "1a", 0, 0, 0], ["Ti", "2e", 0, 0.5, 0.5], ["Zn", "1c", 0.5, 0.5, 0]]}}, "repeats": [{"of": "relaxation and ground state", "report": ["VASP relaxed ZrTi₂Zn again in r²SCAN, from our DFT code's structure but with its own starting spins, with VASP's own PAW files and energies of the elements. Our DFT code's values are in brackets.", "It has space group P4/mmm, with a = 4.115 Å (4.123 Å), c = 4.227 Å (4.176 Å).", "Formation energy: −0.105 eV per atom (−0.102).", "Volume: 17.89 Å³ per atom (17.75).", "Gap: 0.00 eV (0.00).", "Net moment: 0.00 μB per formula unit (0.00).", "Largest site moment: 0.98 μB (0.79).", "Magnetism: antiferromagnetic, with no net moment. Spins are parallel out to 4.11 Å, and opposed in all of the Ti–Ti pairs at 4.23 Å and in all at 5.13 Å. The spins form alternating (001) layers, 4.2 Å apart. The moments within atomic spheres, whose radii are about 0.4 of each atom's shortest bond and so grow with it, are Ti ±0.98 μB.", "This is the lowest state found from 14 collinear starts. On one structure close to the final one, rougher runs with fewer k-points give the states these energies in meV per Ti, by the share of Ti–Ti pairs that are opposed: this order (none at 2.91 Å and all at 4.23 Å), −37; all at 2.91 Å and all at 4.23 Å, −27; half at 2.91 Å and none at 4.23 Å (0.8 μB on Ti), −11.0; half at 2.91 Å and all at 4.23 Å (0.5 μB on Ti), −0.5; parallel (no moment on Ti), 0. With each relaxed and with the full k-points, this state lies 30 meV per Ti below parallel spins."], "run_times": {"this_calculation": ["The learned potential PET-OMat, finite-difference Hessian to precondition DFT's relaxation, 7 runs: from 8 s to 12 s (both of those: 4 atoms) on 4 vCPUs (AMD EPYC), summing to 68 s."]}}], "run_times": {"relaxation_and_ground_state": ["The learned potential PET-MAD, first guess at the structure, which DFT may not use (4 atoms): 13 s on 4 vCPUs (AMD EPYC).", "Our DFT code, r²SCAN single point, 10 runs: from 5 s (4 atoms, 432 k-points, light settings) to 19 s (8 atoms, 6×6×6 k-mesh, spin-polarised, light settings) on 4 vCPUs (AMD EPYC), summing to 1.9 min.", "Our DFT code, r²SCAN single point (8 atoms, 1,568 k-points, spin-polarised): 19 s on 16 vCPUs (AMD EPYC).", "Our DFT code, r²SCAN relaxation, 4 runs (4 atoms, 588 k-points, spin-polarised): from 35 s (5 steps) to 39 s (6 steps) on 4 vCPUs (AMD EPYC), summing to 2.5 min.", "Our DFT code, r²SCAN relaxation, 4 runs: from 10 s (4 atoms, 2,816 k-points, 4 steps) to 21 s (4 atoms, 2,816 k-points, spin-polarised, 4 steps) on 16 vCPUs (AMD EPYC), summing to 55 s.", "Our DFT code, r²SCAN single point with band energies (8 atoms, 1,568 k-points, bands at 160 k-points, spin-polarised): 30 s on 16 vCPUs (AMD EPYC).", "Together these used 46 vCPU-minutes."]}}